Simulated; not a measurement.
{"formula": "Y3Mg3CuZn2", "space_group": "P-62m", "property": "electric field gradients and quadrupole couplings", "method": {"name": "r²SCAN", "program": "dft", "known_error": "In our tests on 74 crystals, 83 quadrupole couplings of various elements lay typically 10% from the measured ones, and within 25% four times in five, though small ones can be far off."}, "notes": ["The gradients are for atoms at rest. Vzz is the tensor's principal value of largest size. A coupling is the size of eQVzz/h, for the isotope's tabulated quadrupole moment Q (Stone, IAEA, INDC(NDS)-0833, 2021)."], "caution": "Some of these results are doubtful; see the notes after them.", "structure": {"cell": {"a": 7.48, "c": 4.128}, "sites": [["Y", "3f", 0.4089, 0, 0], ["Mg", "3g", 0.7599, 0, 0.5], ["Cu", "1a", 0, 0, 0], ["Zn", "2d", "1/3", "2/3", 0.5]], "relaxed_in": "r²SCAN", "starting_structure": "a calculated one from the Open Quantum Materials Database"}, "values": {"sites": {"Y": {"Vzz_1e21_V_per_m2": 3.82, "asymmetry": 0.69}, "Mg": {"Vzz_1e21_V_per_m2": 0.12, "asymmetry": 0.01, "isotope": "25Mg", "quadrupole_coupling_size_MHz": 0.589, "highest_NQR_line_MHz": 0.177}, "Cu": {"Vzz_1e21_V_per_m2": 0.46, "asymmetry": 0.0, "Vzz_axis": "along c", "isotope": "63Cu", "quadrupole_coupling_size_MHz": 2.44, "highest_NQR_line_MHz": 1.22}, "Zn": {"Vzz_1e21_V_per_m2": 0.82, "asymmetry": 0.0, "isotope": "67Zn", "quadrupole_coupling_size_MHz": 2.43, "highest_NQR_line_MHz": 0.73}}}, "ground_state": {"method": "r²SCAN", "program": "dft", "energy_above_hull_meV_per_atom": 0, "magnetic_order": "none"}, "notes_on_the_results": {"notes": ["At Cu, a coarser mesh of k-points changes the gradient by 7%.", "By Löwdin's projections, Cu's d orbitals hold 9.80 electrons, and dxy + dx²−y² − (dxz + dyz)/2 − dz² is −0.03, with z along the axis of Vzz. These counts move charge from anions to cations, so they compare only between sites with like neighbours, and to about 0.03 electron. A positive imbalance makes Vzz more positive, but uneven p orbitals, which aren't counted, often outweigh it.", "At Y, Mg and Zn, a coarser mesh of k-points may change the gradient by up to a quarter, or by 0.04 × 10²¹ V/m² where it is small."]}, "run_times": {"this_property": ["r²SCAN single point with electric field gradients (9 atoms, 2,420 k-points): 20 s on 16 vCPUs (AMD EPYC).", "r²SCAN single point with electric field gradients (9 atoms, 1,296 k-points): 39 s on 4 vCPUs (AMD EPYC).", "r²SCAN single point (9 atoms, 588 k-points): 30 s on 4 vCPUs (AMD EPYC).", "Together these used 9.9 vCPU-minutes."]}}